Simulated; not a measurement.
{"formula": "SrHfZr2N4", "space_group": "R3m", "property": "orbital make-up of the electronic states", "method": {"name": "r²SCAN, with Löwdin's projections of the states", "program": "our DFT code", "known_error": "In our tests on 61 crystals, our DFT code and VASP agreed within 0.05 eV on a centre and 1 point on a share nine times in ten, but another choice of orbitals often changes a share by 10 to 60% of itself, and typically moves a centre by 0.1 eV, or by 0.3 for an early metal's d and 0.7 for a metal's p."}, "notes": ["Our DFT code projects the states on free atoms' orbitals, made orthogonal by Löwdin's method, and our own script averages over energy, so counts and shares are approximate.", "A shell's centre is the mean energy of the middle 80% of its filled states, over all its element's atoms, and its marks are the means around their 10% and 90% points. Its count includes its share of the bonds, so a formally empty shell has one too.", "What a shell has below the lowest energy that is counted, as in the 2s bands of N, O and F, is left out, so its count can be short.", "Energies are from the Fermi level, and states are counted down to −12 eV. A shell may have gaps between its marks, so its centre is a mean and needn't be a level. Weight in a distant band can pull a mark far out, and the centre too.", "Densities of states are of both spins, and are converged to about 5%, except beside narrow peaks and in dips. Those at the Fermi level are averaged over about 0.1 eV, so beside a steep edge they take in its tail.", "The rest of the states lies in shells that aren't named, such as most elements' outer s, or in no orbital, as between the atoms. Most metals' empty p shells aren't projected on, so their neighbours' counts and shares take in part of that weight.", "The empty d shell of Sr is projected on for the shares, and not for the counts.", "The d shell of Sr is wide enough to take in part of the neighbours' states, so its weight at the Fermi level can be too high.", "These states are calculated without spin–orbit coupling, which would split Hf 5d."], "structure": {"cell": {"a": 3.283, "c": 33.651}, "sites": [["Sr", "3a", 0, 0, 0], ["Hf", "3a", 0, 0, 0.2456], ["Zr", "3a", 0, 0, 0.4997], ["Zr", "3a", 0, 0, 0.7541], ["N", "3a", 0, 0, 0.1274], ["N", "3a", 0, 0, 0.386], ["N", "3a", 0, 0, 0.6122], ["N", "3a", 0, 0, 0.8734]], "relaxed_in": "r²SCAN", "starting_structure": "a calculated one, made by putting other elements into a structure from the Materials Project or the Crystallography Open Database and relaxing it with the learned potential PET-OMat"}, "values": {"filled_shells": {"Hf 5d": {"electrons_per_atom": 2.1, "centre_eV": -4.7, "lower_mark_eV": -6.5, "upper_mark_eV": -1.7}, "Zr 4d": {"electrons_per_atom": 2.4, "centre_eV": -4.23, "lower_mark_eV": -6.4, "upper_mark_eV": -0.6}, "N 2p": {"electrons_per_atom": 4.3, "centre_eV": -4.53, "lower_mark_eV": -6.3, "upper_mark_eV": -3.0}}, "states_at_the_fermi_level_per_eV_per_atom": 0.21, "mean_states_per_eV_per_atom_in_ranges_from_the_fermi_level": {"−1.5 to 0 eV": 0.15, "−0.3 to 0 eV": 0.21, "0 to 0.3 eV": 0.26, "0 to 1.5 eV": 0.32}, "shares_at_the_fermi_level_percent": {"Zr 4d": 49, "N 2p": 17, "Hf 5d": 16, "Sr 4d": 14, "the rest": 4}, "states_at_the_fermi_level_per_eV_per_atom_of_its_element": {"Sr 4d": 0.23, "Hf 5d": 0.26, "Zr 4d": 0.41, "N 2p": 0.071}}, "ground_state": {"method": "r²SCAN", "program": "our DFT code", "energy_above_hull_meV_per_atom": 19, "magnetic_order": "none"}, "notes_on_the_results": {"notes": ["Within 1.5 eV of the Fermi level the density of states, per eV and atom and averaged over about 0.1 eV, is highest (0.43) at +1.15 eV. Within 1.5 eV of the Fermi level it is lowest (0.085) at the lower end of that range."]}, "run_times": {"this_property": ["Our DFT code, r²SCAN single point with density of states, 2 runs (8 atoms, 13×13×13 k-mesh, 23×23×23 k-mesh for the density of states): 72 to 87 s each on 16 vCPUs (AMD EPYC).", "Of these, the runs added for the analysis of the shells (methods run: r²SCAN) used 19 vCPU-minutes.", "Of these, the runs added for the analysis of the Fermi level (methods run: r²SCAN) used 23 vCPU-minutes.", "A calculation may also rest on runs that weren't added for it."]}}